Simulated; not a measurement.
{"formula": "CoSeO3·2H2O", "space_group": "P2_1/c", "property": "electric field gradients and quadrupole couplings", "method": {"name": "r²SCAN+U (U = 2.3 eV on Co)", "program": "dft", "known_error": "In our tests on 74 crystals, none a known magnet or with a U, 83 quadrupole couplings lay typically 10% from the measured ones, but small ones can be far off, and in four salts with nearly degenerate d orbitals Fe's Mössbauer splittings were mostly 1.6 to 3 times too large."}, "notes": ["The gradients are for atoms at rest. Vzz is the tensor's principal value of largest size. A coupling is the size of eQVzz/h, for the isotope's tabulated quadrupole moment Q (Stone, IAEA, INDC(NDS)-0833, 2021). A site's number counts its element's sites in the structure's order.", "The gradients are those of the magnetic state, whose order, uneven filling of the orbitals or slight distortion can give a site a gradient or an asymmetry that the structure's symmetry forbids. Where it makes a site's atoms differ, the largest is given. An NQR line leaves out the hyperfine field of that order, which would split it.", "Our tests had no ²H. Where water or a CH₃, NH₃ or NH₄ group turns, a measured coupling is an average, and can be far smaller.", "The remaining notes are on the crystal's structure and ground state.", "In our tests on oxides, the gap in r²SCAN with a U missed measured ones by 0.5 eV on average, and was about as often too wide as too narrow.", "r²SCAN+U can choose the wrong magnetic order, or give one to a crystal that really has none."], "caution": "Some of these results are doubtful; see the notes after them.", "structure": {"cell": {"a": 6.511, "b": 8.72, "c": 9.29, "beta": 125.73}, "sites": [["Co", "4e", 0.1729, 0.1357, 0.0219], ["H", "4e", 0.0917, 0.1285, 0.6476], ["H", "4e", 0.3081, 0.0692, 0.629], ["H", "4e", 0.3057, 0.5173, 0.8009], ["H", "4e", 0.4344, 0.1462, 0.3775], ["Se", "4e", 0.2296, 0.656, 0.3372], ["O", "4e", 0.0841, 0.6694, 0.7649], ["O", "4e", 0.1412, 0.5963, 0.4706], ["O", "4e", 0.1662, 0.1396, 0.582], ["O", "4e", 0.4098, 0.0618, 0.2967], ["O", "4e", 0.4654, 0.2046, 0.0041]], "relaxed_in": "r²SCAN+U (U = 2.3 eV on Co)", "starting_structure": "a measured one from the Crystallography Open Database"}, "values": {"sites": {"Co": {"Vzz_1e21_V_per_m2": 9.68, "asymmetry": 0.4, "Vzz_axis": "at 56° to its shortest bond (to O)", "isotope": "59Co", "quadrupole_coupling_size_MHz": 98.3, "highest_NQR_line_MHz": 20.7}, "H1": {"Vzz_1e21_V_per_m2": 3.35, "asymmetry": 0.15, "isotope": "2H", "quadrupole_coupling_size_MHz": 0.232, "highest_NQR_line_MHz": 0.182}, "H2": {"Vzz_1e21_V_per_m2": 3.65, "asymmetry": 0.13, "isotope": "2H", "quadrupole_coupling_size_MHz": 0.252, "highest_NQR_line_MHz": 0.197}, "H3": {"Vzz_1e21_V_per_m2": 3.29, "asymmetry": 0.09, "isotope": "2H", "quadrupole_coupling_size_MHz": 0.228, "highest_NQR_line_MHz": 0.176}, "H4": {"Vzz_1e21_V_per_m2": 2.84, "asymmetry": 0.11, "isotope": "2H", "quadrupole_coupling_size_MHz": 0.196, "highest_NQR_line_MHz": 0.153}, "Se": {"Vzz_1e21_V_per_m2": -35.0, "asymmetry": 0.09}, "O1": {"Vzz_1e21_V_per_m2": 13.7, "asymmetry": 0.06, "isotope": "17O", "quadrupole_coupling_size_MHz": 8.51, "highest_NQR_line_MHz": 2.55}, "O2": {"Vzz_1e21_V_per_m2": 13.7, "asymmetry": 0.35, "isotope": "17O", "quadrupole_coupling_size_MHz": 8.48, "highest_NQR_line_MHz": 2.48}, "O3": {"Vzz_1e21_V_per_m2": -14.1, "asymmetry": 0.72, "isotope": "17O", "quadrupole_coupling_size_MHz": 8.71, "highest_NQR_line_MHz": 2.42}, "O4": {"Vzz_1e21_V_per_m2": -11.0, "asymmetry": 0.91, "isotope": "17O", "quadrupole_coupling_size_MHz": 6.83, "highest_NQR_line_MHz": 1.83}, "O5": {"Vzz_1e21_V_per_m2": 13.4, "asymmetry": 0.29, "isotope": "17O", "quadrupole_coupling_size_MHz": 8.31, "highest_NQR_line_MHz": 2.45}}}, "ground_state": {"method": "r²SCAN+U", "program": "dft", "energy_above_hull_meV_per_atom": 0, "magnetic_order": "antiferromagnetic"}, "notes_on_the_results": {"notes": ["By Löwdin's projections, Co's d orbitals hold 7.21 electrons, and dxy + dx²−y² − (dxz + dyz)/2 − dz² is +0.33, with z along the axis of Vzz. These counts move charge from anions to cations, so they compare only between sites with like neighbours, and to about 0.03 electron. A positive imbalance makes Vzz more positive, but uneven p orbitals, which aren't counted, often outweigh it.", "Where the asymmetry is near 1, Vzz's sign and axis say little.", "The remaining notes are on the crystal's structure and ground state.", "The electrons with a U may settle in several states, and this is the lowest that a search found in this cell."]}, "run_times": {"this_property": ["r²SCAN+U single point with electric field gradients (88 atoms, 48 k-points, spin-polarised): 2.3 min on 16 vCPUs (AMD EPYC).", "r²SCAN+U single point (88 atoms, 48 k-points, spin-polarised): 3.2 min on 16 vCPUs (AMD EPYC).", "Together these used 87 vCPU-minutes."]}}